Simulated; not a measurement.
{"formula": "Mn2IBr3", "space_group": "P-3m1", "property": "band gap", "method": {"name": "HSE06, without phonons or spin–orbit coupling, but for the values that name the coupling", "program": "dft", "known_error": "We have no test on such magnets, and in our tests on 44 magnetic insulators of 3d metals HSE06 missed the measured gap by 0.7 eV on average."}, "notes": ["Whether the gap is direct is judged in the zone of the magnetic cell, which is twice as large as the crystal's primitive cell and folds its bands.", "Excitations within a partly filled d shell can absorb light far below this gap.", "That is with the moments along c, and is only an estimate, since a magnet's band edges may be other states in the two methods.", "The remaining notes are on the crystal's structure and ground state.", "r²SCAN+U+rVV10 can choose the wrong magnetic order, or give one to a crystal that really has none."], "caution": "The crystal's structure or ground state is in some doubt; see the notes after the results.", "values": {"band_gap_eV": 3.61, "gap_type": "direct", "least_direct_gap_eV": 3.61, "band_gap_with_spin_orbit_eV": 3.41, "sizes_of_the_largest_moments_within_atomic_spheres_μB": {"Mn": 4.58}}, "structure": {"cell": {"a": 7.861, "c": 6.486}, "sites": [["Mn", "1a", 0, 0, 0], ["Mn", "3e", 0.5, 0, 0], ["I", "2d", "1/3", "2/3", 0.2717], ["Br", "6i", 0.1665, 0.8335, 0.7709]], "relaxed_in": "r²SCAN+U+rVV10 (U = 1.7 eV on Mn)", "starting_structure": "a calculated one from the Alexandria database"}, "ground_state": {"method": "r²SCAN+U+rVV10", "program": "dft", "energy_above_hull_meV_per_atom": 7, "band_gap_eV": 3.08, "band_gap_with_spin_orbit_eV": 2.88, "magnetic_order": "antiferromagnetic"}, "notes_on_the_results": {"notes": ["The gap with spin–orbit coupling is HSE06's, less the 0.20 eV that the coupling takes from the gap in r²SCAN+U+rVV10 on this structure.", "The remaining notes are on the crystal's structure and ground state.", "The ground state's band edges weren't searched for again with spin–orbit coupling, so its gap with that may be too wide."]}, "run_times": {"this_property": ["HSE06 single point with band energies (24 atoms, 9 k-points, bands at 4 k-points, spin-polarised): 2.8 min on 16 vCPUs (Intel Xeon)."]}}